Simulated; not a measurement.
{"formula": "Sc5Pd4Pt", "space_group": "P4/mmm", "property": "relaxed structure and formation energy", "method": {"name": "r²SCAN", "program": "dft", "known_error": "On alloys and other crystals with few anions or none in our tests, it missed measured formation enthalpies by 0.05 eV per atom and volumes by 1.5% on average. Its competing phases and elements may have used any of our builds. Put on one zero, their energies agreed within 0.13 meV per atom in nine of ten, but about one magnetic run in fifty ended in another state."}, "notes": ["A learned potential took the relaxation's first steps, and DFT finished it. No distortion of lower symmetry was looked for, except any that an order of spins or orbitals brings, so the crystal may be unstable against one.", "The values with spin–orbit coupling rest on a further run, with no atom moved. All the others leave it out.", "The hull is built from a list of measured and predicted phases of these elements, in the same method. Most of those were relaxed by a learned potential and then loosely by DFT, which in a few left the potential's cell as it was.", "In our tests the cohesive energies of 22 transition metals missed by 0.4 eV per atom on average, and a compound carries its elements' errors in proportion.", "The states at the Fermi level are averaged over about 0.1 eV.", "A label such as Sc1 counts that element's sites, in the structure's order.", "The formation energy is relative to hcp Sc (ferromagnetic in r²SCAN, unlike the real metal; the moments lower that metal by about 40 meV per Sc atom), fcc Pd (ferromagnetic in r²SCAN, unlike the real metal; the moments lower that metal by about 10 meV per Pd atom) and fcc Pt.", "Our list of phases has no other structure of this formula, so none was compared."], "structure": {"cell": {"a": 3.296, "c": 16.424}, "sites": [["Sc", "1a", 0, 0, 0], ["Sc", "2g", 0, 0, 0.2005], ["Sc", "2g", 0, 0, 0.4016], ["Pd", "2h", 0.5, 0.5, 0.1004], ["Pd", "2h", 0.5, 0.5, 0.3008], ["Pt", "1d", 0.5, 0.5, 0.5]], "relaxed_in": "r²SCAN", "before_relaxation": {"source": "a calculated one from the Alexandria database", "space_group": "P4/mmm", "cell": {"a": 3.258, "c": 17.037}, "sites": [["Sc", "1a", 0, 0, 0], ["Sc", "2g", 0, 0, 0.2005], ["Sc", "2g", 0, 0, 0.4013], ["Pd", "2h", 0.5, 0.5, 0.0999], ["Pd", "2h", 0.5, 0.5, 0.3001], ["Pt", "1d", 0.5, 0.5, 0.5]]}}, "values": {"formation_energy_eV_per_atom": -0.991, "energy_above_hull_meV_per_atom": 8, "cohesive_energy_eV_per_atom": 5.21, "band_gap_eV": 0.0, "states_at_fermi_level_per_eV_per_atom": 0.58, "unenhanced_sommerfeld_coefficient_mJ_per_K2_per_mol_of_atoms": 1.38, "density_g_per_cm3": 7.87, "volume_Å3_per_atom": 17.85, "magnetic_order": "none", "formation_energy_with_spin_orbit_eV_per_atom": -0.984, "band_gap_with_spin_orbit_eV": 0.0, "states_at_fermi_level_with_spin_orbit_per_eV_per_atom": 0.57, "dimensions_of_bonding": 3, "is_polar": false, "nearest_neighbours_Å": {"Sc–Pt": 2.84, "Sc–Pd": 2.85}, "neighbours": {"Sc1": "8 Pd at 2.85 Å and 6 Sc (2 at 3.29 and 4 at 3.30 Å)", "Sc2": "8 Pd at 2.85 Å and 6 Sc (1 at 3.29 and 5 at 3.30 Å)", "Sc3": "4 Pt at 2.84 Å, 4 Pd at 2.86 Å and 6 Sc (1 at 3.23 and 5 at 3.30 Å)", "Pd1": "8 Sc at 2.85 Å and 6 Pd (1 at 3.29 and 5 at 3.30 Å)", "Pd2": "8 Sc (4 at 2.85 and 4 at 2.86 Å), 1 Pt at 3.27 Å and 5 Pd (1 at 3.29 and 4 at 3.30 Å)", "Pt": "8 Sc at 2.84 Å, 2 Pd at 3.27 Å and 4 Pt at 3.30 Å"}, "lowest_mixture_of_other_formulas": [{"formula": "Sc6Pd5Pt", "space_group": "Immm", "share_of_atoms": 0.6, "formation_energy_eV_per_atom": -0.984, "structure_is_from": "Alexandria"}, {"formula": "Sc4Pd3Pt", "space_group": "R-3m", "share_of_atoms": 0.4, "formation_energy_eV_per_atom": -1.022, "structure_is_from": "Alexandria"}], "energy_above_that_mixture_meV_per_atom": 8}, "notes_on_the_results": {"notes": ["The relaxed crystal is itself among the listed phases, one from Alexandria.", "No lower state came from starting with parallel spins."]}, "run_times": {"relaxation_and_ground_state": ["The learned potential PET-MAD, first guess at the structure, which DFT may not use (10 atoms): 15 s on 4 vCPUs (Intel Xeon).", "r²SCAN single point, 5 runs (10 atoms): from 9 s (256 k-points, light settings) to 21 s (484 k-points) on 4 vCPUs (AMD EPYC), summing to 82 s.", "r²SCAN relaxation, 2 runs (10 atoms): 10 s (256 k-points, 5 steps) and 10 s (484 k-points, 4 steps) on 16 vCPUs (AMD EPYC).", "r²SCAN single point with band energies (10 atoms, 288 k-points, bands at 141 k-points): 11 s on 16 vCPUs (AMD EPYC).", "r²SCAN single point with density of states (10 atoms, 98 k-points, 784-point k-mesh for the density of states): 15 s on 4 vCPUs (AMD EPYC).", "r²SCAN+SOC single point with density of states (10 atoms, 98 k-points, 784-point k-mesh for the density of states): 23 s on 16 vCPUs (AMD EPYC).", "Together these used 22 vCPU-minutes."]}}